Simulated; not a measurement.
{"formula": "BAs", "space_group": "F-43m", "property": "a dopant's or impurity's charge states, levels and formation energy", "of": {"defect": "Ag on B's site"}, "series": ["Guests on B's site in BAs (F-43m)", "Ag on B's site in different crystals"], "results": {"r²SCAN": {"method": {"name": "r²SCAN supercell at one k-point, searched from several starting structures in PBEsol, corrected for its size, and set against HSE06's band edges, with the energies of the states that are stable or nearly so from a larger supercell of 128 atoms at four k-points", "program": "VASP 6.6.1 for the supercells and the alignment of the band edges, and our DFT code for the host's permittivities, gap in HSE06 and competing phases, with our own scripts for the search, the relaxations and the size correction", "known_error": "As it's run here, against 33 measured levels of 4d and 5d metals on a site (21 in Si or Ge), this method was 0.18 eV off on average, or 14% of the gap (35% at worst), and mostly too high, where guessing mid-gap is 26% off. Any that it didn't find in the gap (5) count as at its edge. That passed our mark. The tests of the method as it's run here weren't blind: the calculation, and our rules for which values count, were refined after results on those cases had been seen, though nothing was fitted to them. Formation energies were checked only for 8 interstitial 3d metals in Si, and were 0.43 eV (16%) from measured ones on average, and mostly too low.", "formation_energies": "They are VASP's, all lowered by 0.02 eV, which is our DFT code's difference from it on single points at a charge of 0, each with its own elements. That is because VASP's PAW files here are lighter."}, "values": {"host_band_gap_in_HSE06_eV": 1.83, "stable_charges": [1, 0, -1, -2], "further_charges_may_be_stable": true, "transition_levels": [{"charges": "+1/0", "above_valence_band_eV": null, "below_conduction_band_eV": null}, {"charges": "0/-1", "above_valence_band_eV": 0.95, "below_conduction_band_eV": 0.88}, {"charges": "-1/-2", "above_valence_band_eV": 1.55, "below_conduction_band_eV": 0.28}], "formation_energy_with_fermi_level_at_valence_band_top_eV": {"+1": null, "0": 3.96, "-1": 4.91, "-2": 6.46}, "formation_energy_with_fermi_level_in_mid_gap_eV": 3.96, "growth_for_these_energies": {"favours_the_defect": "most", "chemical_potentials_from_elements_at_0_K_eV": {"Ag": 0.0, "B": -0.24}, "in_equilibrium_with": ["the phases into which the crystal would decompose, in its place", "elemental Ag", "elemental As", "solid B₆As from the Materials Project"]}, "unpaired_electrons": {"+1": 1, "0": 0, "-1": 1, "-2": 0}, "capture_of_a_carrier": {"check_of_the_relaxation_energy": {"method": "r²SCAN in VASP, on its own structures, corrected for each cell's size", "in_the_first_supercell_at_one_k_point_eV": 0.09, "in_128_atoms_with_four_k_points_eV": 0.05, "note": "With those four the defect's level is a partly filled band, which can hide a real Jahn–Teller distortion, so that cell's value may itself be too low."}, "charge_before": -1, "captures": "hole", "zero_phonon_line_eV": 0.95, "relaxation_energy_eV": 0.09, "mean_phonon_energy_meV": 70, "huang_rhys_factor": 1.2, "classical_barrier_to_nonradiative_capture_eV": 2.19, "emission_peak_if_radiative_eV": 0.87, "emission_width_at_300_K_eV": 0.19}}, "bader_charges": {"method": "Bader's partition of r²SCAN's density in our DFT code, on VASP's structures and spins, in units of e. They are usually much smaller than formal charges.", "by_the_cell's_charge": {"+1": {"guest": -0.04, "atom_that_it_replaces": 0.21, "nearest_neighbours": [{"element": "As", "count": 4, "mean_charge": -0.23, "in_the_perfect_crystal": -0.21}]}, "0": {"guest": -0.1, "atom_that_it_replaces": 0.21, "nearest_neighbours": [{"element": "As", "count": 4, "mean_charge": -0.24, "in_the_perfect_crystal": -0.21}]}, "−1": {"guest": -0.14, "atom_that_it_replaces": 0.21, "nearest_neighbours": [{"element": "As", "count": 4, "mean_charge": -0.26, "in_the_perfect_crystal": -0.21}]}, "−2": {"guest": -0.19, "atom_that_it_replaces": 0.21, "nearest_neighbours": [{"element": "As", "count": 4, "mean_charge": -0.28, "in_the_perfect_crystal": -0.21}]}}}, "second_code": {"method": "Our DFT code repeated the stable states in r²SCAN as single points on VASP's structures and spins, with its own PAW files and its own energies of the elements. It then searched each for a lower electronic state, with the spin free and the atoms held. The structures, the band edges, any change in a larger supercell and any hydrogen-like estimate are taken from the first calculation, so those aren't checked.", "levels_above_valence_band": {"(0/−1)": {"VASP_eV": 0.95, "dft_eV": 0.95, "difference_as_percent_of_the_gap": 0.1}, "(−1/−2)": {"VASP_eV": 1.55, "dft_eV": 1.54, "difference_as_percent_of_the_gap": -0.2}}, "formation_energy_from_the_elements_in_mid_gap": {"VASP_eV": 4.22, "dft_eV": 4.2, "difference_as_percent": -0.4}, "search_by_charge": {"+1": "It found no state more than 0.05 eV lower.", "0": "It found no state more than 0.05 eV lower.", "−1": "It found no state more than 0.05 eV lower.", "−2": "It found no state more than 0.05 eV lower."}}, "g0w0": {"method": "Our DFT code ran G₀W₀ from r²SCAN, without spin–orbit coupling, on the host's own cell, with a k-mesh of 5×5×5, and on the defect's closed shells, with the supercell's 54 sites and one k-point. A closed shell's quasiparticle gives the level with the atoms held, and our own code corrects that for the cell's size, taking its charge as a point. VASP's energy of the relaxation that follows is added where an electron leaves, and subtracted where one arrives. A level that takes several electrons at once is the mean of its steps. These levels weren't converged in the cell's size or checked against measurements, and a d or f level can depend strongly on the functional from which G₀W₀ starts.", "host's_gap_eV": 2.01, "levels": {"(0/−1)": {"r²SCAN's_level_as_percent_of_HSE06's_gap": 52, "G₀W₀'s_level_above_its_valence_band_eV": 0.97, "as_percent_of_its_gap": 48, "steps": [{"from_charge": 0, "to_charge": -1, "G₀W₀'s_level_with_the_atoms_held_eV": 1.32, "r²SCAN's_relaxation_energy_eV": 0.1, "change_in_a_larger_supercell_eV": -0.25}]}, "(−1/−2)": {"r²SCAN's_level_as_percent_of_HSE06's_gap": 85, "G₀W₀'s_level_above_its_valence_band_eV": 1.57, "as_percent_of_its_gap": 78, "steps": [{"from_charge": -2, "to_charge": -1, "G₀W₀'s_level_with_the_atoms_held_eV": 1.86, "r²SCAN's_relaxation_energy_eV": 0.09, "change_in_a_larger_supercell_eV": -0.38}]}}}}, "HSE06": {"method": {"name": "HSE06 supercell at one k-point, with the atoms relaxed from where r²SCAN left them after a search in PBEsol, and corrected for its size, with r²SCAN's changes of energy in a larger supercell of 128 atoms at four k-points", "program": "Our DFT code, after the semilocal runs in VASP 6.6.1, with our own scripts for the search, the relaxations and the size correction", "known_error": "As it's run here, against 33 measured levels of 4d and 5d metals on a site (21 in Si or Ge), this method was 0.12 eV off on average, or 10% of the gap (32% at worst), and mostly too high, where guessing mid-gap is 26% off. Any that it didn't find in the gap (6) count as at its edge. That passed our mark. The tests of the method as it's run here weren't blind: the calculation, and our rules for which values count, were refined after results on those cases had been seen, though nothing was fitted to them."}, "values": {"host_band_gap_eV": 1.83, "stable_charges": [1, 0, -1, -2], "transition_levels": [{"charges": "+1/0", "above_valence_band_eV": 0.35, "below_conduction_band_eV": 1.48}, {"charges": "0/-1", "above_valence_band_eV": 0.83, "below_conduction_band_eV": 1.0}, {"charges": "-1/-2", "above_valence_band_eV": 1.43, "below_conduction_band_eV": 0.39}]}}, "DD-RSH-CAM": {"method": {"name": "DD-RSH-CAM supercell at one k-point, with the atoms relaxed from where r²SCAN left them after a search in PBEsol, and corrected for its size, with r²SCAN's changes of energy in a larger supercell of 128 atoms at four k-points", "program": "Our DFT code, after the semilocal runs in VASP 6.6.1, with our own scripts for the search, the relaxations and the size correction", "known_error": "As it's run here, against 31 measured levels of 4d and 5d metals on a site (21 in Si or Ge), this method was 0.17 eV off on average, or 13% of the gap (32% at worst), and mostly too high, where guessing mid-gap is 25% off. Any that it didn't find in the gap (6) count as at its edge. That passed our mark. It gave no value for 2 more. The tests of the method as it's run here weren't blind: the calculation, and our rules for which values count, were refined after results on those cases had been seen, though nothing was fitted to them."}, "values": {"host_band_gap_eV": 1.79, "stable_charges": [1, 0, -1, -2], "transition_levels": [{"charges": "+1/0", "above_valence_band_eV": 0.42, "below_conduction_band_eV": 1.37}, {"charges": "0/-1", "above_valence_band_eV": 0.89, "below_conduction_band_eV": 0.91}, {"charges": "-1/-2", "above_valence_band_eV": 1.47, "below_conduction_band_eV": 0.32}], "capture_of_a_carrier": {"check_of_the_relaxation_energy": {"method": "r²SCAN in VASP, on its own structures, corrected for each cell's size", "in_the_first_supercell_at_one_k_point_eV": 0.1, "in_128_atoms_with_four_k_points_eV": 0.07, "note": "With those four the defect's level is a partly filled band, which can hide a real Jahn–Teller distortion, so that cell's value may itself be too low."}, "charge_before": 0, "captures": "electron", "zero_phonon_line_eV": 0.91, "relaxation_energy_eV": 0.1, "mean_phonon_energy_meV": 69, "huang_rhys_factor": 1.5, "classical_barrier_to_nonradiative_capture_eV": 1.55, "emission_peak_if_radiative_eV": 0.8, "emission_width_at_300_K_eV": 0.21}}}}, "formation_energy_from_the_elements_in_mid_gap": {"about": "The guest comes from its element at 0 K, and any atom that it replaces returns to its own, so no compound limits their chemical potentials. The Fermi level is in the middle of HSE06's gap, and each method has its own lowest charge there. The elements have r²SCAN's structures and magnetic orders in each method, but for weak moments and moves worth under 0.05 eV, and any change that r²SCAN found in a larger supercell is added in each. Unless it's noted otherwise, the r²SCAN and rev-vdW-DF2 values are VASP's, shifted by our DFT code's difference from it on single points in r²SCAN. The HSE06 value comes from the same code and supercells as its levels, with no dispersion forces. The rev-vdW-DF2 value comes from single points in VASP on r²SCAN's structures and spins, at each charge within 0.5 eV of the lowest in r²SCAN. HSE06's and rev-vdW-DF2's formation energies haven't been checked against measurements. The charge in mid-gap is 0 in r²SCAN, −1 in HSE06, 0 in rev-vdW-DF2.", "r²SCAN": {"program": "VASP, shifted towards our DFT code", "charge": 0, "energy_eV": 4.2}, "HSE06": {"program": "our DFT code", "charge": -1, "energy_eV": 4.29, "by_charge_with_fermi_level_at_valence_band_top_eV": {"+1": 4.03, "0": 4.38, "−1": 5.21, "−2": 6.64}}, "rev-vdW-DF2": {"program": "VASP, shifted towards our DFT code", "charge": 0, "energy_eV": 4.04}, "agreement": {"on_the_sign": "they agree", "spread_eV": 0.25, "spread_as_percent_of_the_mean_size": 6}}, "explaining_quantities": {"about": "These are for the first supercell, and the charges that came out stable, except those whose energy is only an estimate. Each functional relaxes from the last one's structure, and stops once it's predicted to gain under 8 meV more (16 in r²SCAN, after its first step), so distances may be a few hundredths of an Å off its own minimum, or still the last one's. One k-point can split bonds that should be equal, by as much as 6% for a soft centre in a narrow gap, and so a splitting of that size doesn't show a real distortion. A guest's move off its site may be false too. Orbitals are Kohn–Sham ones at the supercell's one k-point, which misses the band edges, and count from that functional's own valence-band top with no correction for the cell's charge, so they aren't transition levels. The nearest atoms needn't all be bonded.", "host_band_edges_on_r²SCAN's_structure_with_the_mean_potentials_aligned": {"r²SCAN": {"valence_band_top_eV": 0.0, "conduction_band_bottom_eV": 1.37}, "HSE06": {"valence_band_top_eV": -0.3, "conduction_band_bottom_eV": 1.52}}, "host_static_permittivity_in_r²SCAN_principal_values": [9.4, 9.4, 9.4], "r²SCAN": {"moments_and_shares": "within VASP's atomic spheres", "nearest_atoms_of_the_replaced_atom_Å": {"As": [2.07, 2.07, 2.08, 2.08]}, "by_charge": {"+1": {"is_settled": false, "no_atom_moved_in_this_functional": true, "nearest_atoms_Å": {"As": [2.33, 2.33, 2.38, 2.38]}, "guest_off_its_site_Å": 0.09, "largest_move_of_a_host_atom_Å": 0.31, "the_cell's_moment_μB": 1, "moment_on_the_guest_μB": 0.14, "highest_filled_orbital": {"eV": 0.08, "percent_on_the_guest": 21}, "lowest_empty_orbital": {"eV": 0.33, "percent_on_the_guest": 22}}, "0": {"no_atom_moved_in_this_functional": true, "nearest_atoms_Å": {"As": [2.31, 2.31, 2.35, 2.35]}, "guest_off_its_site_Å": 0.08, "largest_move_of_a_host_atom_Å": 0.29, "the_cell's_moment_μB": 0, "highest_filled_orbital": {"eV": 0.27, "percent_on_the_guest": 22}, "lowest_empty_orbital": {"eV": 0.78, "percent_on_the_guest": 19}}, "-1": {"no_atom_moved_in_this_functional": true, "nearest_atoms_Å": {"As": [2.31, 2.31, 2.34, 2.34]}, "guest_off_its_site_Å": 0.09, "largest_move_of_a_host_atom_Å": 0.28, "the_cell's_moment_μB": 1, "moment_on_the_guest_μB": 0.15, "highest_filled_orbital": {"eV": 0.69, "percent_on_the_guest": 20}, "lowest_empty_orbital": {"eV": 1.09, "percent_on_the_guest": 22}}, "-2": {"no_atom_moved_in_this_functional": true, "nearest_atoms_Å": {"As": [2.3, 2.3, 2.31, 2.31]}, "guest_off_its_site_Å": 0.05, "largest_move_of_a_host_atom_Å": 0.26, "the_cell's_moment_μB": 0, "highest_filled_orbital": {"eV": 1.08, "percent_on_the_guest": 24}, "lowest_empty_orbital": {"eV": 2.0, "percent_on_the_guest": 1}}}}, "HSE06": {"moments_and_shares": "Hirshfeld's and Voronoi's, in our DFT code", "nearest_atoms_of_the_replaced_atom_Å": {"As": [2.07, 2.07, 2.08, 2.08]}, "by_charge": {"+1": {"nearest_atoms_Å": {"As": [2.35, 2.35, 2.41, 2.41]}, "guest_off_its_site_Å": 0.09, "largest_move_of_a_host_atom_Å": 0.33, "the_cell's_moment_μB": 1, "moment_on_the_guest_μB": 0.17, "highest_filled_orbital": {"eV": 0.1, "percent_on_the_guest": 16}, "lowest_empty_orbital": {"eV": 0.79, "percent_on_the_guest": 16}}, "0": {"nearest_atoms_Å": {"As": [2.33, 2.33, 2.37, 2.37]}, "guest_off_its_site_Å": 0.07, "largest_move_of_a_host_atom_Å": 0.3, "the_cell's_moment_μB": 0, "highest_filled_orbital": {"eV": 0.26, "percent_on_the_guest": 16}, "lowest_empty_orbital": {"eV": 1.19, "percent_on_the_guest": 15}}, "-1": {"nearest_atoms_Å": {"As": [2.32, 2.32, 2.35, 2.35]}, "guest_off_its_site_Å": 0.08, "largest_move_of_a_host_atom_Å": 0.29, "the_cell's_moment_μB": 1, "moment_on_the_guest_μB": 0.18, "highest_filled_orbital": {"eV": 0.64, "percent_on_the_guest": 15}, "lowest_empty_orbital": {"eV": 1.53, "percent_on_the_guest": 17}}, "-2": {"nearest_atoms_Å": {"As": [2.31, 2.31, 2.33, 2.33]}, "guest_off_its_site_Å": 0.06, "largest_move_of_a_host_atom_Å": 0.27, "the_cell's_moment_μB": 0, "highest_filled_orbital": {"eV": 1.0, "percent_on_the_guest": 18}, "lowest_empty_orbital": {"eV": 2.49, "percent_on_the_guest": 1}}}}, "DD-RSH-CAM": {"moments_and_shares": "Hirshfeld's and Voronoi's, in our DFT code", "nearest_atoms_of_the_replaced_atom_Å": {"As": [2.07, 2.07, 2.08, 2.08]}, "by_charge": {"+1": {"nearest_atoms_Å": {"As": [2.34, 2.34, 2.4, 2.4]}, "guest_off_its_site_Å": 0.09, "largest_move_of_a_host_atom_Å": 0.32, "the_cell's_moment_μB": 1, "moment_on_the_guest_μB": 0.17, "highest_filled_orbital": {"eV": 0.1, "percent_on_the_guest": 15}, "lowest_empty_orbital": {"eV": 0.86, "percent_on_the_guest": 16}}, "0": {"nearest_atoms_Å": {"As": [2.32, 2.32, 2.36, 2.36]}, "guest_off_its_site_Å": 0.07, "largest_move_of_a_host_atom_Å": 0.29, "the_cell's_moment_μB": 0, "highest_filled_orbital": {"eV": 0.27, "percent_on_the_guest": 16}, "lowest_empty_orbital": {"eV": 1.28, "percent_on_the_guest": 14}}, "-1": {"nearest_atoms_Å": {"As": [2.33, 2.33, 2.36, 2.36]}, "guest_off_its_site_Å": 0.08, "largest_move_of_a_host_atom_Å": 0.3, "the_cell's_moment_μB": 1, "moment_on_the_guest_μB": 0.17, "highest_filled_orbital": {"eV": 0.66, "percent_on_the_guest": 14}, "lowest_empty_orbital": {"eV": 1.61, "percent_on_the_guest": 16}}, "-2": {"nearest_atoms_Å": {"As": [2.31, 2.31, 2.33, 2.34]}, "guest_off_its_site_Å": 0.06, "largest_move_of_a_host_atom_Å": 0.27, "the_cell's_moment_μB": 0, "highest_filled_orbital": {"eV": 1.01, "percent_on_the_guest": 16}, "lowest_empty_orbital": {"eV": 2.44, "percent_on_the_guest": 1}}}}}, "structure": {"host": {"relaxed_in": "r²SCAN", "relaxed_by": "our DFT code", "cell": {"a": 4.784}, "sites": [["B", "4a", 0, 0, 0], ["As", "4c", 0.25, 0.25, 0.25]], "starting_structure": "a measured one from the Crystallography Open Database"}, "defect_in_r²SCAN": {"supercell_vectors_Å": [[-7.177, 0.0, 7.177], [0.0, 7.177, 7.177], [-7.177, 7.177, 0.0]], "the_16_nearest_atoms_from_the_guest_by_charge_Å": {"+1, not settled": [["As", 1.39, -1.4, -1.25], ["As", -1.39, 1.4, -1.25], ["As", 1.33, 1.34, 1.46], ["As", -1.33, -1.34, 1.46], ["B", -2.42, 0.0, -2.33], ["B", 2.42, 0.0, -2.33], ["B", 0.01, -2.42, -2.34], ["B", -0.01, 2.42, -2.34], ["B", -2.39, -2.39, 0.05], ["B", 2.39, 2.39, 0.05], ["B", -2.43, 2.43, 0.09], ["B", 2.43, -2.43, 0.09], ["B", -2.41, 0.02, 2.49], ["B", 2.41, -0.02, 2.49], ["B", -0.02, 2.41, 2.49], ["B", 0.02, -2.41, 2.49]], "0": [["As", 1.36, -1.37, -1.27], ["As", -1.36, 1.37, -1.27], ["As", 1.29, 1.3, 1.47], ["As", -1.29, -1.31, 1.47], ["B", -2.37, -2.37, 0.06], ["B", 2.37, 2.37, 0.06], ["B", -2.42, 0.01, -2.35], ["B", 2.42, -0.02, -2.35], ["B", -0.02, 2.42, -2.36], ["B", 0.02, -2.42, -2.36], ["B", -2.42, 2.42, 0.06], ["B", 2.41, -2.42, 0.06], ["B", -2.41, 0.01, 2.5], ["B", 2.41, -0.02, 2.5], ["B", -0.02, 2.41, 2.51], ["B", 0.02, -2.42, 2.5]], "-1": [["As", 1.36, -1.37, -1.27], ["As", -1.36, 1.37, -1.27], ["As", 1.3, 1.31, 1.45], ["As", -1.3, -1.31, 1.44], ["B", 2.42, -0.03, -2.34], ["B", -0.02, 2.42, -2.34], ["B", -2.42, 0.02, -2.34], ["B", 0.02, -2.43, -2.34], ["B", 2.39, 2.4, 0.09], ["B", -2.4, -2.4, 0.09], ["B", 2.41, -2.42, 0.07], ["B", -2.41, 2.41, 0.07], ["B", 2.41, 0.0, 2.51], ["B", -2.41, 0.0, 2.51], ["B", 0.0, 2.41, 2.51], ["B", 0.0, -2.41, 2.51]], "-2": [["As", -1.34, 1.35, -1.3], ["As", 1.35, -1.35, -1.29], ["As", 1.32, 1.32, 1.37], ["As", -1.31, -1.32, 1.37], ["B", -2.41, 0.03, -2.37], ["B", 0.03, -2.42, -2.37], ["B", -0.02, 2.42, -2.37], ["B", 2.42, -0.03, -2.37], ["B", -2.4, 2.41, 0.03], ["B", 2.41, -2.41, 0.03], ["B", -2.41, -2.43, 0.07], ["B", 2.43, 2.43, 0.07], ["B", -2.4, -0.02, 2.47], ["B", 0.03, 2.41, 2.46], ["B", -0.01, -2.41, 2.46], ["B", 2.42, 0.02, 2.47]]}}}, "notes": {"on all the methods": ["Charges from +2 to −4 were calculated, in a supercell of 54 atoms whose images lie 10.1 Å apart. There, at one mean-value k-point, away from Γ, VASP relaxed 39 defect structures with PBEsol, and then, with r²SCAN, the best at each charge that the defect held. A relaxation stops, often at its first step in the second functional, once it is predicted to gain under 4 meV more in the first or 8 meV in the second (16 after its first step), and that gain is counted. One that runs out of steps may have up to 50 meV left. The size correction (after Kumagai and Oba) uses a static permittivity of 9.4. Of the structures in PBEsol, 16 began from random distortions, at charges of +1, 0, −1 and −2. Where PBEsol left other forms near the best there, the lowest few were relaxed in r²SCAN too. That stage found no clearly lower state that is counted.", "Only the nearest neighbours are listed, so longer bonds may be left out.", "Every value leaves out spin–orbit coupling, which in r²SCAN narrows the host's gap by 0.07 eV (5%).", "The host was relaxed with its symmetry kept. On a coarser k-mesh that both codes took, VASP's gap with the supercell's PAW files differs from our DFT code's in HSE06 by +0.004 eV (+0.2%), and in DD-RSH-CAM by +0.047 eV (+2.6%). The conduction-band bottom is set by our DFT code's gap, so depths below it from VASP's cells would change by as much against VASP's own.", "DD-RSH-CAM's share of exact exchange comes from the electronic permittivity in r²SCAN, and wasn't made self-consistent. Fitted to the screening in the random-phase approximation on r²SCAN's bands, its inverse range is 1.37 Å⁻¹.", "The search can still miss a lower structure. In 91 settled defects of a random sample, twelve further random starting structures at each charge that they held lowered the least energy at some Fermi level by over 0.1 eV in 11, in r²SCAN's first supercell. The median of those falls was 0.4 eV (17% of the gap), and the largest 1.9 eV. Counting unstable charges too, 27 of 424 states fell by over 0.1 eV. This record's values include no such further random structures.", "To scale any error here, 0.1 eV is 5.5% of this crystal's gap in HSE06. The tests and other runs of ours that the methods' notes cite mostly used earlier builds of the programs."], "on r²SCAN": ["Aligned by the mean electrostatic potential, HSE06's valence-band top lies 0.30 eV below r²SCAN's, and its conduction-band bottom 0.15 eV above r²SCAN's, whose gap is 1.37 eV with the supercell's settings. Unless it is said below, a deep level stays put while those edges move, so its depth changes by that edge's shift.", "With r²SCAN, VASP also relaxed the states that are stable or nearly so in a larger supercell, of 128 atoms whose images lie 13.5 Å apart, and corrected them likewise. That changed their energies by +0.03 eV at +1, +0.07 eV at 0, −0.18 eV at −1 and −0.55 eV at −2. In that cell they and the perfect crystal were last relaxed with four k-points in place of one, which by itself changed their energies by up to 0.10 eV. The results include those changes, while the structures and the relaxation that follows a capture are the first cell's. Any other charge takes the change of the nearest one that was repeated. Counting from the valence-band top, the first cell alone gave (+1/0) at 0.42 eV; (0/−1) at 1.20 eV. Not all of that is settled. A still larger cell might move (0/−1) and (−1/−2) by up to as much again, either way.", "It isn't clear whether one of its orbitals shifts with a band edge from r²SCAN to HSE06, which leaves its donor level (between 1.38 and 1.68 eV below the conduction-band bottom) unsettled.", "At a charge of −2, it has 4 As at 2.31 Å, where B had 4 As at 2.07 Å. At a charge of −1, with one unpaired electron and 60% of the atoms' spin on one Ag and two As, it has 4 As at 2.31 to 2.34 Å, where B had 4 As at 2.07 Å. At a charge of 0, it has 4 As at 2.31 to 2.35 Å, where B had 4 As at 2.07 Å. At a charge of +1, with one unpaired electron and 61% of the atoms' spin on one Ag and four As, it has 4 As at 2.33 to 2.38 Å, where B had 4 As at 2.07 Å.", "These energies put the crystal 23 meV per atom above its competing phases of other formulas, which is within the functional's error, so it is taken as level with them, which narrows the chemical potentials' range or fixes them.", "At a charge of −1 the defect can capture a hole from the valence-band top, which frees 0.95 eV. The atoms then move, by 0.7 amu^½ Å in mass-weighted distance, and give 0.09 eV to phonons, so the emission peaks at 0.87 eV. By the forces that set off that motion, the phonons' mean energy is 70 meV, and so the Huang–Rhys factor is 1.2. That makes the band 0.18 eV wide at half its height in the cold, and 0.19 eV at 300 K. The two states' parabolas cross 2.2 eV up, which is the classical barrier to capture without light. Any error in HSE06's gap passes into these energies. Stiff modes rule the phonons' mean energy, so the Huang–Rhys factor is a lower bound. This isn't the light of a transition within Ag's own d or f shells, which wasn't calculated. In our tests of an earlier version of this method in GaN, emission peaks were 0.15 to 0.9 eV too low, or 4 to 26% of its gap.", "Where Ag has a partly filled d or f shell, its levels are less sure, since r²SCAN misplaces such a shell. That near the conduction-band bottom, and at so high a charge, (−1/−2) may not lie in the gap at all, given the error of the correction for the cell's size.", "These further numbers aren't settled. At a charge of −1 the search for a trapped hole found one that is bound by 1.96 eV, but only 24% of it lies on its leading atom.", "These numbers aren't settled, and are only for information. With the Fermi level at the valence-band top, the formation energy came out at 4.22 eV at a charge of +2 and 3.51 eV at +1. Counted from the valence-band top, the runs put the level (+1/0) at 0.45 eV.", "The chemical potentials rest on energies at 0 K in r²SCAN, by our DFT code, of the elements, the host and any competing phases, each relaxed within its symmetry and searched for lower magnetic states in small cells. Those phases were picked from lists of known and predicted crystals by earlier calculations and learned potentials' estimates, so one may have been missed. Unmeasured cells that seem to be only the host with a little of the guest weren't counted."], "on HSE06": ["Our DFT code then relaxed the perfect cell and seven of the defect's structures in HSE06, on the same lattice. The perfect cell's atoms hardly moved. The valence-band top is the perfect cell's highest level, moved by HSE06's step from its k-point to the true top, and the gap of 1.8 eV is HSE06's by our DFT code.", "At each structure's end our DFT code searched for a lower electronic state, with the net spin free. The atoms were held in that search, so it can miss a state that is lower only once they have moved. For the states that count it found none more than 0.03 eV lower.", "With r²SCAN, VASP also relaxed the states that are stable or nearly so in a larger supercell, of 128 atoms whose images lie 13.5 Å apart, and corrected them likewise. That changed their energies by +0.03 eV at +1, +0.07 eV at 0, −0.18 eV at −1 and −0.55 eV at −2. In that cell they and the perfect crystal were last relaxed with four k-points in place of one, which by itself changed their energies by up to 0.10 eV. HSE06 wasn't run in that cell, and its energies at those charges are given the same changes. A still larger cell might move a level by up to as much again, either way. Any other charge takes the change of the nearest one that was repeated.", "As the Fermi level rises through the gap, the defect's charge goes from +1 to 0, then −1, then −2. (+1/0) lies 0.35 eV above the valence-band top and 1.48 eV below the conduction-band bottom. (0/−1) lies 0.83 eV above the valence-band top and 1.00 eV below the conduction-band bottom. (−1/−2) lies 1.43 eV above the valence-band top and 0.39 eV below the conduction-band bottom.", "Counting from the valence-band top, the study from r²SCAN's energies, in the same gap, has (+1/0) at 0.45 eV; (0/−1) at 0.95 eV; (−1/−2) at 1.55 eV. Not all of that study's levels are settled.", "At a charge of −2, it has 4 As at 2.32 Å, where B had 4 As at 2.07 Å. At a charge of −1, with one unpaired electron and 56% of the atoms' spin on two As and one Ag, it has 4 As at 2.32 to 2.35 Å, where B had 4 As at 2.07 Å. At a charge of 0, it has 4 As at 2.33 to 2.37 Å, where B had 4 As at 2.07 Å. At a charge of +1, with one unpaired electron and 60% of the atoms' spin on one Ag and four As, it has 4 As at 2.35 to 2.41 Å, where B had 4 As at 2.07 Å.", "The defect's own relaxation in HSE06 gained 0.01 eV at +2, 0.01 eV at +1, 0.01 eV at 0, 0.00 eV at −1 and 0.00 eV at −2.", "At a charge of 0 the defect can capture an electron from the conduction-band bottom, which frees 1.00 eV. The atoms then move, by 0.7 amu^½ Å in mass-weighted distance, and give 0.13 eV to phonons, so the emission peaks at 0.87 eV. By the forces that set off that motion, the phonons' mean energy is 64 meV, and so the Huang–Rhys factor is 2.0. That makes the band 0.22 eV wide at half its height in the cold, and 0.24 eV at 300 K. The two states' parabolas cross 1.4 eV up, which is the classical barrier to capture without light. Any error in HSE06's gap passes into these energies. Stiff modes rule the phonons' mean energy, so the Huang–Rhys factor is a lower bound. This isn't the light of a transition within Ag's own d or f shells, which wasn't calculated. This hybrid's light, as it's calculated here, wasn't checked against measurement.", "Where Ag has a partly filled d or f shell, its levels are less sure, since its starting structures and spins come from semilocal functionals, and a hybrid too can misplace such a shell."], "on DD-RSH-CAM": ["Our DFT code then relaxed the perfect cell and seven of the defect's structures in DD-RSH-CAM, on the same lattice. The perfect cell's atoms hardly moved. The valence-band top is the perfect cell's highest level, moved by DD-RSH-CAM's step from its k-point to the true top, and the gap of 1.8 eV is DD-RSH-CAM's by our DFT code. DD-RSH-CAM's share of exact exchange falls from 100% at short range to 11% at long range, which is the inverse of the crystal's electronic permittivity, and is half way between at 0.3 Å.", "At each structure's end our DFT code searched for a lower electronic state, with the net spin free. The atoms were held in that search, so it can miss a state that is lower only once they have moved. For the states that count it found none more than 0.03 eV lower.", "With r²SCAN, VASP also relaxed the states that are stable or nearly so in a larger supercell, of 128 atoms whose images lie 13.5 Å apart, and corrected them likewise. That changed their energies by +0.03 eV at +1, +0.07 eV at 0, −0.18 eV at −1 and −0.55 eV at −2. In that cell they and the perfect crystal were last relaxed with four k-points in place of one, which by itself changed their energies by up to 0.10 eV. DD-RSH-CAM wasn't run in that cell, and its energies at those charges are given the same changes. A still larger cell might move a level by up to as much again, either way. Any other charge takes the change of the nearest one that was repeated.", "As the Fermi level rises through the gap, the defect's charge goes from +1 to 0, then −1, then −2. (+1/0) lies 0.42 eV above the valence-band top and 1.37 eV below the conduction-band bottom. (0/−1) lies 0.89 eV above the valence-band top and 0.91 eV below the conduction-band bottom. (−1/−2) lies 1.47 eV above the valence-band top and 0.32 eV below the conduction-band bottom.", "Counting from the valence-band top, the study from r²SCAN's energies, in HSE06's gap of 1.8 eV, has (+1/0) at 0.45 eV; (0/−1) at 0.95 eV; (−1/−2) at 1.55 eV. That puts (+1/0) 1.38 eV, (0/−1) 0.88 eV and (−1/−2) 0.28 eV below HSE06's conduction-band bottom. Not all of that study's levels are settled.", "At a charge of −2, it has 4 As at 2.32 Å, where B had 4 As at 2.07 Å. At a charge of −1, with one unpaired electron and 55% of the atoms' spin on two As and one Ag, it has 4 As at 2.33 to 2.36 Å, where B had 4 As at 2.07 Å. At a charge of 0, it has 4 As at 2.32 to 2.36 Å, where B had 4 As at 2.07 Å. At a charge of +1, with one unpaired electron and 59% of the atoms' spin on one Ag and four As, it has 4 As at 2.34 to 2.40 Å, where B had 4 As at 2.07 Å.", "The defect's own relaxation in DD-RSH-CAM gained 0.01 eV at +2, 0.01 eV at +1, 0.01 eV at 0, 0.00 eV at −1 and 0.00 eV at −2.", "At a charge of 0 the defect can capture an electron from the conduction-band bottom, which frees 0.91 eV. The atoms then move, by 0.6 amu^½ Å in mass-weighted distance, and give 0.10 eV to phonons, so the emission peaks at 0.80 eV. By the forces that set off that motion, the phonons' mean energy is 69 meV, and so the Huang–Rhys factor is 1.5. That makes the band 0.20 eV wide at half its height in the cold, and 0.21 eV at 300 K. The two states' parabolas cross 1.5 eV up, which is the classical barrier to capture without light. Any error in DD-RSH-CAM's gap passes into these energies. Stiff modes rule the phonons' mean energy, so the Huang–Rhys factor is a lower bound. This isn't the light of a transition within Ag's own d or f shells, which wasn't calculated. This hybrid's light, as it's calculated here, wasn't checked against measurement.", "Where Ag has a partly filled d or f shell, its levels are less sure, since its starting structures and spins come from semilocal functionals, and a hybrid too can misplace such a shell."]}, "run_times": ["HSE06 single point, with a search for lower states, in our DFT code, 2 runs (54 atoms): 266 to 347 s each on 8 vCPUs (Intel Xeon).", "HSE06 relaxation, with a search for lower states, in our DFT code, 8 runs (54 atoms): 72 to 652 s each on 8 vCPUs (AMD EPYC, Intel Xeon).", "HSE06 band edges of the host in our DFT code (2 atoms): 5 s on 16 vCPUs (AMD EPYC).", "DD-RSH-CAM single point, with a search for lower states, in our DFT code, 2 runs (54 atoms): 127 to 401 s each on 8 vCPUs (AMD EPYC, Intel Xeon).", "DD-RSH-CAM relaxation, with a search for lower states, in our DFT code, 8 runs (54 atoms): 134 to 1,237 s each on 8 vCPUs (AMD EPYC, Intel Xeon).", "DD-RSH-CAM band edges of the host in our DFT code (2 atoms): 6 s on 16 vCPUs (AMD EPYC).", "HSE06 single point of a reference in our DFT code, 2 runs (1 to 12 atoms): 9 to 13 s each on 8 vCPUs (AMD EPYC).", "r²SCAN single point, with a search for lower states, in our DFT code, 5 runs (54 atoms): 25 to 152 s each on 8 vCPUs (AMD EPYC, Intel Xeon).", "r²SCAN single point of a reference in our DFT code, 2 runs (1 to 12 atoms): 5 to 8 s each on 8 vCPUs (AMD EPYC, Intel Xeon).", "G₀W₀ of the host in our DFT code (2 atoms): 17 s on 16 vCPUs (Intel Xeon).", "G₀W₀ of a doped supercell in our DFT code, 2 runs (54 atoms): 27 to 40 s each on 16 vCPUs (AMD EPYC, Intel Xeon)."]}